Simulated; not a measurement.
{"formula": "Cs2TlIrCl6", "space_group": "Fm-3m", "property": "relaxed structure and formation energy", "method": {"name": "r²SCAN+rVV10", "program": "our DFT code"}, "notes": ["A learned potential took the relaxation's first steps, and DFT finished it. No distortion of lower symmetry was looked for, except any that an order of spins or orbitals brings, so the crystal may be unstable against one.", "The values with spin–orbit coupling rest on a further run, with no atom moved. All the others leave it out. In our tests on six compounds, our DFT code and VASP differed by 0.01 eV per atom on average in the coupling's effect on the formation energy.", "The hull is built from a list of measured and predicted phases of these elements, in the same method. Most of those were relaxed by a learned potential and then loosely by DFT, which in a few left the potential's cell as it was.", "In our tests the cohesive energies of 22 transition metals missed by 0.4 eV per atom on average, and a compound carries its elements' errors in proportion.", "Without spin–orbit coupling, which lowers free atoms of Tl, Pb, Bi and Po, the cohesive energy is too high.", "The formation energy is relative to bcc Cs, hcp Tl, fcc Ir and Cl₂ molecules.", "Our list of phases has no other structure of this formula, so none was compared.", "In our tests on compounds of Rh, Ir, Pd, Pt or Au with oxygen or a halogen, the gap in r²SCAN+rVV10 was typically 30 to 50% narrower than HSE06's, which may itself be too wide.", "With spin–orbit coupling a gap in r²SCAN+rVV10 is usually too narrow, so it needn't be nearer the real one than the gap without."], "values": {"formation_energy_eV_per_atom": -1.539, "energy_above_hull_meV_per_atom": 0, "cohesive_energy_eV_per_atom": 3.48, "band_gap_eV": 2.07, "gap_is_direct": false, "least_direct_gap_eV": 2.17, "density_g_per_cm3": 4.88, "volume_Å3_per_atom": 29.79, "magnetic_order": "none", "formation_energy_with_spin_orbit_eV_per_atom": -1.528, "band_gap_with_spin_orbit_eV": 1.71, "least_direct_gap_with_spin_orbit_eV": 1.81, "dimensions_of_bonding": 3, "is_polar": false, "nearest_neighbours_Å": {"Ir–Cl": 2.35, "Tl–Cl": 2.95, "Cs–Cl": 3.76}, "neighbours": {"Cs": "12 Cl at 3.76 Å [CsCl₁₂ cuboctahedron]", "Tl": "6 Cl at 2.95 Å [TlCl₆ octahedron]", "Ir": "6 Cl at 2.35 Å [IrCl₆ octahedron]", "Cl": "1 Ir at 2.35 Å, 1 Tl at 2.95 Å (Ir–Cl–Tl 180°) and 4 Cs at 3.76 Å"}, "lowest_mixture_of_other_formulas": [{"formula": "Cs3IrCl6", "space_group": "C2/c", "share_of_atoms": 0.667, "formation_energy_eV_per_atom": -1.762, "structure_is_by_analogy": true}, {"formula": "Tl3IrCl6", "space_group": "P2_1/c", "share_of_atoms": 0.333, "formation_energy_eV_per_atom": -1.067, "structure_is_by_analogy": true}], "energy_above_that_mixture_meV_per_atom": -9}, "structure": {"cell": {"a": 10.602}, "sites": [["Cs", "8c", 0.25, 0.25, 0.25], ["Tl", "4a", 0, 0, 0], ["Ir", "4b", 0.5, 0.5, 0.5], ["Cl", "24e", 0.278, 0, 0]], "relaxed_in": "r²SCAN+rVV10", "before_relaxation": {"source": "a calculated one from the Open Quantum Materials Database", "space_group": "Fm-3m", "cell": {"a": 10.741}, "sites": [["Cs", "8c", 0.25, 0.25, 0.25], ["Tl", "4a", 0, 0, 0], ["Ir", "4b", 0.5, 0.5, 0.5], ["Cl", "24e", 0.2789, 0, 0]]}}, "notes_on_the_results": {"notes": ["Through its 6 Cl, Tl shares corners with 6 Ir. Through its 6 Cl, Ir shares corners with 6 Tl. That count leaves out Cs.", "The relaxed crystal is itself among the listed phases, one from Alexandria.", "No moments survive from a start with parallel spins.", "The band gap is indirect, from X to a point near k = (0.5, 0.5, 0.06). The least direct gap lies at a point near k = (0.52, 0.52, 0.05). Here k is in the reciprocal axes of the conventional cell."], "on_the_method": {"known_error": "On compounds with a large volume per atom in our tests, it missed measured formation enthalpies by 0.06 eV per atom and volumes by 1.7% on average. Its competing phases and elements may have used any of our builds. Put on one zero, their energies agreed within 0.13 meV per atom in nine of ten, but about one magnetic run in fifty ended in another state."}}, "run_times": {"relaxation_and_ground_state": ["The learned potential PET-MAD, first guess at the structure, which DFT may not use (10 atoms): 11 s on 4 vCPUs (Intel Xeon).", "Our DFT code, r²SCAN+rVV10 single point, 2 runs (10 atoms, 3×3×3 k-mesh): 5 s and 9 s (spin-polarised) on 4 vCPUs.", "Our DFT code, r²SCAN+rVV10 relaxation (10 atoms, 3×3×3 k-mesh, 6 steps): 11 s on 4 vCPUs (Intel Xeon).", "Our DFT code, r²SCAN+rVV10 relaxation (10 atoms, 5×5×5 k-mesh, 2 steps): 7 s on 16 vCPUs (Intel Xeon).", "Our DFT code, r²SCAN+rVV10 single point with band energies, 3 runs (10 atoms, 3×3×3 k-mesh): from 8 s (bands at 22 k-points) to 9 s (bands at 11 k-points) on 4 vCPUs, summing to 25 s.", "Our DFT code, r²SCAN+rVV10+SOC single point with band energies, 2 runs (10 atoms, 3×3×3 k-mesh): 4 s (bands at 9 k-points) and 6 s (with a search for the band edges over many further k-points) on 16 vCPUs (AMD EPYC).", "Together these used 8.6 vCPU-minutes."]}}